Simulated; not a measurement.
{"formula": "Mn4Nb2O9", "space_group": "P-3c1", "property": "the electronic and static permittivities, Born charges and optical vibrations at Γ", "method": {"name": "the dielectric response, starting from the crystal as relaxed in revPBE", "program": "our DFT code", "run_in": "revPBE", "as_run": ["Our DFT code calculated the response to a field and the vibrations at Γ by perturbation theory in revPBE, for the relaxed crystal, in its magnetic order."], "by_quantity": ["birefringence: revPBE, of the electrons alone, at long wavelengths; in size", "refractive index: revPBE, of the electrons alone, at long wavelengths"], "in_general": "Perturbation theory gives the electronic permittivity and, except in most magnets, the Born charges. Where it can't take the ground state's functional, another stands in. Harmonic vibrations give the ions' part. Against measurements, r²SCAN's electronic permittivity was typically 5% off (HSE06's 2%), at worst 31% high or 66% low, and the top frequency 3%. Across 120 crystals, r²SCAN's static permittivity was typically 4% off below 20, and 21% above. Our DFT code gives the electrons' response and force constants. A repeat uses VASP. Our own scripts take slopes where runs give only forces or Berry phases, impose symmetry and sum rules, find the modes, and apply Gonze and Lee's formulas."}, "notes": ["Our DFT code calculated the response to a field and the vibrations at Γ by perturbation theory in revPBE, for the relaxed crystal, in its magnetic order."], "values": {"electronic_permittivity": 6.91, "static_permittivity": 26.9, "refractive_index": 2.629, "birefringence": 0.144, "lowest_optical_vibration_at_Γ_in_cm⁻¹": 55, "highest_vibration_at_Γ_without_the_longitudinal_shift_in_cm⁻¹": 688, "highest_vibration_at_Γ_with_the_longitudinal_shift_in_cm⁻¹": 688}, "structure": {"cell": {"a": 5.343, "c": 14.567}, "sites": [["Mn", "4d", "1/3", "2/3", 0.0162], ["Mn", "4d", "1/3", "2/3", 0.2985], ["Nb", "4c", 0, 0, 0.142], ["O", "6f", 0.2813, 0, 0.25], ["O", "12g", 0.0212, 0.3336, 0.9146]], "relaxed_in": "revPBE", "starting_structure": "a measured one from the Crystallography Open Database"}, "notes_on_the_results": {"notes": ["Electronic permittivity ε∞, with the ions held: 7.16 in the plane of a and b and 6.41 along c, with a mean of 6.91. Well below the gap and above the vibrations, the mean gives a refractive index of 2.629, and the birefringence is 0.144, with the lower index for a field along c.", "Born charges in e, as means over directions: Mn1 +2.83, Mn2 +2.45 (principal values +1.82, +2.76 and +2.76), Nb +5.91, O1 −2.53 (principal values −3.21, −2.71 and −1.68), O2 −2.46 (principal values −4.19, −1.83 and −1.36).", "Static permittivity, with the ions free and the cell held: 25.1 in the plane of a and b and 30.3 along c, with a mean of 26.9. Of the 20.0 that the ions add to the mean, 2.91 comes from the vibration at 182 cm⁻¹ (kinetic energy 81% Mn and 19% O), 2.19 from that at 243 cm⁻¹ (63% O and 35% Nb) and 2.18 from that at 208 cm⁻¹ (65% Mn and 34% O). The lowest vibration that adds 0.1 or more is at 56 cm⁻¹ (45% Mn, 34% Nb and 21% O), and adds 0.61. The polar vibrations' mean frequency, weighted by what each adds and taken over inverse squares, is 163 cm⁻¹.", "Optical vibrations at Γ, without the longitudinal shift, run from 55 to 688 cm⁻¹, and number 87. The lowest one's kinetic energy is 40% Mn, 33% Nb and 27% O, and the highest one's 95% O. With the field that a long polar wave brings, the polar vibrations reach 677 cm⁻¹ at most, so the highest frequency is still the 688 of one that isn't polar."]}, "run_times": {"this_calculation": ["Our DFT code, revPBE DFPT Γ-point phonons, permittivity and Born charges with their ground state (30 atoms, 50 k-points, 72-point k-mesh for the field's response in a reduced basis, spin-polarised): 33 min on 16 vCPUs (AMD EPYC)."]}}